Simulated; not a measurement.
{"formula": "SrCaGe", "space_group": "Pnma", "property": "band gap under pressure", "method": {"name": "r²SCAN, from cells of slightly less and more volume with the shape and atoms relaxed, at 0 K", "program": "dft", "known_error": "In our tests of r²SCAN on nine mostly stiff crystals without moments, the gap's dE/d ln V was on average 1.0 eV from the measured one and its dE/dP 7 meV per GPa, though a soft crystal's error per GPa can be many times that."}, "caution": "Some of these results are doubtful; see the notes after them.", "values": {"gap_slope_with_pressure_meV_per_GPa": -22.8, "gap_slope_with_log_volume_eV": 0.82, "least_direct_gap_slope_with_log_volume_eV": 0.82, "hydrostatic_bulk_modulus_GPa": 36.0}, "structure": {"cell": {"a": 8.123, "b": 4.95, "c": 9.11}, "sites": [["Sr", "4c", 0.0216, 0.25, 0.1789], ["Ca", "4c", 0.1474, 0.25, 0.5748], ["Ge", "4c", 0.2681, 0.25, 0.8953]], "relaxed_in": "r²SCAN", "starting_structure": "a measured one from the Crystallography Open Database"}, "ground_state": {"method": "r²SCAN", "program": "dft", "energy_above_hull_meV_per_atom": 0, "band_gap_eV": 0.74, "magnetic_order": "none"}, "notes_on_the_results": {"notes": ["With 2% less and more volume (steps of 0.02 in ln V), and the shape and atoms relaxed, the pressure changes by +0.75 and −0.69 GPa, which is a bulk modulus of 36.0 GPa. Each 1% of volume changes a by 0.38%, b by 0.29% and c by 0.33%.", "The r²SCAN gap changes by −17 meV when squeezed and by +16 meV when stretched, so dE/d ln V is 0.82 eV and dE/dP is −22.8 meV per GPa.", "The least direct gap changes by −17 meV when squeezed and by +16 meV when stretched, so its dE/d ln V is 0.82 eV and its dE/dP is −22.7 meV per GPa.", "A slope of under 1 eV in the volume is within the method's error, so even its sign is unsure.", "The remaining notes are on the crystal's structure and ground state.", "At its size, the gap in r²SCAN is typically 20 to 40% too narrow, by our tests, and can be under half the real one."]}, "run_times": {"this_property": ["r²SCAN relaxation in a fixed cell, 6 runs (12 atoms, 108 k-points): from 9 s (1 step) to 16 s (4 steps) on 16 vCPUs (AMD EPYC), summing to 76 s.", "r²SCAN single point with band energies, 3 runs (12 atoms, 60 k-points, bands at 47 k-points): 8 to 11 s each on 16 vCPUs (AMD EPYC), summing to 27 s.", "Together these used 27 vCPU-minutes."]}}